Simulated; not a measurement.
{"formula": "FeMoO4", "space_group": "C2/m", "property": "effective masses", "method": {"name": "r²SCAN+U without spin–orbit coupling or phonons, as the bare bands' conductivity masses, averaged over each edge's carriers at 300 K", "program": "The DFT code and BoltzTraP2 26.3.1"}, "notes": ["A carrier's mass is the harmonic mean over directions.", "The distance to the next band is the least at one k-point, among the states within 0.1 eV of the edge.", "The moments are held in their order, which a real crystal may have lost at 300 K. Another order, even of nearly the same energy, can halve or double a heavy mass.", "These masses can depend strongly on the U, and with the same U two codes differed by a quarter in one of our tests. Real carriers in such a crystal may hop as small polarons, which are left out.", "The remaining notes are on the crystal's structure and ground state.", "A crystal with this formula and space group has been made, but this one began from another, predicted structure, and needn't have the same arrangement of atoms.", "In our tests on oxides, the gap in r²SCAN with a U missed measured ones by 0.5 eV on average, and was about as often too wide as too narrow.", "r²SCAN+U can choose the wrong magnetic order, or give one to a crystal that really has none."], "caution": "Some of these results are doubtful; see the notes after them.", "values": {"electron_mass_mₑ": 6.4, "electron_masses_by_direction_mₑ": {"at 8° from a": 3.7, "at 8° from the normal to the ab plane": 7.6, "along b": 14}, "electron_density_of_states_mass_mₑ": 7.4, "effective_density_of_conduction_states_at_300_K_per_cm3": 5.1e+20, "distance_to_the_next_conduction_band_of_its_spin_eV": 0.0, "hole_mass_mₑ": 12, "hole_masses_by_direction_mₑ": {"at 14° from the normal to the bc plane": 11, "along b": 11, "at 14° from c": 13}, "hole_density_of_states_mass_mₑ": 6.4, "effective_density_of_valence_states_at_300_K_per_cm3": 4.1e+20, "distance_to_the_next_valence_band_of_its_spin_eV": 0.01}, "structure": {"cell": {"a": 9.849, "b": 9.015, "c": 7.654, "beta": 114.14}, "sites": [["Fe", "4g", 0, 0.1958, 0], ["Fe", "4i", 0.1931, 0, 0.3451], ["Mo", "4h", 0, 0.2164, 0.5], ["Mo", "4i", 0.2153, 0, 0.8591], ["O", "4i", 0.15, 0, 0.0606], ["O", "4i", 0.1528, 0, 0.586], ["O", "8j", 0.0095, 0.1493, 0.7386], ["O", "8j", 0.1517, 0.3342, 0.5711], ["O", "8j", 0.1656, 0.3486, 0.0804]], "relaxed_in": "r²SCAN+U (U = 2.5 eV on Fe and 2.7 eV on Mo)", "starting_structure": "a calculated one from the Alexandria database"}, "ground_state": {"method": "r²SCAN+U", "program": "dft", "energy_above_hull_meV_per_atom": 23, "magnetic_order": "antiferromagnetic"}, "notes_on_the_results": {"notes": ["The magnetic cell is twice as large as the crystal's primitive cell. That folds the bands, so the next band can be the same one, brought from another wavevector.", "A check of the slopes at some points suggests that the interpolation makes the electrons about 11% too heavy.", "The remaining notes are on the crystal's structure and ground state.", "Another structure of this formula, one built by analogy with a form of MnMoO₄, in space group P2/c, lies 15 meV per atom below the crystal."], "on_the_method": {"known_error": "We have no test on magnets or on bands as narrow as its electrons' and holes', whose masses depend strongly on the functional and the U, and whose real carriers often hop as small polarons."}}, "run_times": {"this_property": ["r²SCAN+U single point with band energies, 5 runs (48 atoms, 72 k-points, spin-polarised): from 2.5 min (bands at 107 k-points) to 14 min (bands at 320 k-points) on 16 vCPUs, summing to 32 min.", "BoltzTraP2, band interpolation and Boltzmann transport (48 atoms, 24 bands, 333 irreducible k-points): 9 s on 4 vCPUs (AMD EPYC).", "Together these used 8.7 vCPU-hours."]}}